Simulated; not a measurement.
{"formula": "Ba2AlNbO6", "space_group": "R-3m", "property": "electric field gradients and quadrupole couplings", "method": {"name": "r²SCAN", "program": "dft", "known_error": "In our tests on 74 crystals, 83 quadrupole couplings of various elements lay typically 10% from the measured ones, and within 25% four times in five, though small ones can be far off."}, "notes": ["The gradients are for atoms at rest. Vzz is the tensor's principal value of largest size. A coupling is the size of eQVzz/h, for the isotope's tabulated quadrupole moment Q (Stone, IAEA, INDC(NDS)-0833, 2021). A site's number counts its element's sites in the structure's order.", "The remaining notes are on the crystal's structure and ground state.", "In a wide-gap oxide of Ti, V, Nb, Ta, Mo or W, the gap in r²SCAN is typically 0 to 15% below the measured edge of absorption, by our tests."], "structure": {"cell": {"a": 5.757, "c": 28.102}, "sites": [["Ba", "6c", 0, 0, 0.1323], ["Ba", "6c", 0, 0, 0.2822], ["Al", "3a", 0, 0, 0], ["Al", "3b", 0, 0, 0.5], ["Nb", "6c", 0, 0, 0.4064], ["O", "18h", 0.1486, 0.8514, 0.4568], ["O", "18h", 0.163, 0.837, 0.0388]], "relaxed_in": "r²SCAN", "starting_structure": "a calculated one from the Alexandria database"}, "values": {"sites": {"Ba1": {"Vzz_1e21_V_per_m2": 4.78, "asymmetry": 0.0, "isotope": "137Ba", "quadrupole_coupling_size_MHz": 27.3, "highest_NQR_line_MHz": 13.7}, "Ba2": {"Vzz_1e21_V_per_m2": -0.37, "asymmetry": 0.0, "isotope": "137Ba", "quadrupole_coupling_size_MHz": 2.1, "highest_NQR_line_MHz": 1.05}, "Al1": {"Vzz_1e21_V_per_m2": 0.34, "asymmetry": 0.0, "Vzz_axis": "along c", "isotope": "27Al", "quadrupole_coupling_size_MHz": 1.19, "highest_NQR_line_MHz": 0.358}, "Al2": {"Vzz_1e21_V_per_m2": -0.91, "asymmetry": 0.0, "Vzz_axis": "along c", "isotope": "27Al", "quadrupole_coupling_size_MHz": 3.22, "highest_NQR_line_MHz": 0.966}, "Nb": {"Vzz_1e21_V_per_m2": 0.04, "asymmetry": 0.0, "isotope": "93Nb", "quadrupole_coupling_size_MHz": 0.309, "highest_NQR_line_MHz": 0.052}, "O1": {"Vzz_1e21_V_per_m2": -2.13, "asymmetry": 0.17, "isotope": "17O", "quadrupole_coupling_size_MHz": 1.32, "highest_NQR_line_MHz": 0.393}, "O2": {"Vzz_1e21_V_per_m2": 1.84, "asymmetry": 0.23, "isotope": "17O", "quadrupole_coupling_size_MHz": 1.14, "highest_NQR_line_MHz": 0.337}}}, "ground_state": {"method": "r²SCAN", "program": "dft", "energy_above_hull_meV_per_atom": 37, "magnetic_order": "none"}, "notes_on_the_results": {"notes": ["By Löwdin's projections, Al1's p orbital along the axis of Vzz holds 0.44 electrons, and the two across it 0.44 each on average; Al2's p orbital along the axis of Vzz holds 0.48 electrons, and the two across it 0.45 each on average. These counts move charge from anions to cations, so they compare only between sites with like neighbours, and to about 0.03 electron. In our tests an imbalance of under 0.2 electron followed the gradient poorly.", "The remaining notes are on the crystal's structure and ground state.", "Another structure of this formula, one built by analogy with a form of Sr₂AlNbO₆, in space group Fm-3m, lies 27 meV per atom below the crystal."]}, "run_times": {"this_property": ["r²SCAN single point with electric field gradients (20 atoms, 196 k-points): 13 s on 4 vCPUs (AMD EPYC).", "r²SCAN single point (20 atoms, 196 k-points): 24 s on 4 vCPUs (Intel Xeon).", "Together these used 2.5 vCPU-minutes."]}}